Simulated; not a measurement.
{"formula": "BiTa(P2O7)2", "space_group": "P2_1/c", "property": "orbital make-up of the electronic states", "method": {"name": "r²SCAN, with Löwdin's projections of the states", "program": "our DFT code", "known_error": "In our tests on 61 crystals, our DFT code and VASP agreed within 0.05 eV on a centre and 1 point on a share nine times in ten, but another choice of orbitals often changes a share by 10 to 60% of itself, and typically moves a centre by 0.1 eV, or by 0.3 for an early metal's d and 0.7 for a metal's p."}, "notes": ["Our DFT code projects the states on free atoms' orbitals, made orthogonal by Löwdin's method, and our own script averages over energy, so counts and shares are approximate.", "A shell's centre is the mean energy of the middle 80% of its filled states, over all its element's atoms, and its marks are the means around their 10% and 90% points. Its count includes its share of the bonds, so a formally empty shell has one too.", "Energies are from the valence-band top, and states are counted down to −12 eV, or −17 for Bi 6s. A shell may have gaps between its marks, so its centre is a mean and needn't be a level. Weight in a distant band can pull a mark far out, and the centre too.", "The shares of the highest filled and the lowest empty state are means over any states that are degenerate with them. Those within 0.3 eV can differ, since a flatter band nearby can outweigh that state.", "The rest of the states lies in shells that aren't named, such as most elements' outer s, or in no orbital, as between the atoms. Most metals' empty p shells aren't projected on, so their neighbours' counts and shares take in part of that weight.", "These states are calculated without spin–orbit coupling, which would split Bi 6p and Ta 5d."], "caution": "Some of these results are doubtful; see the notes after them.", "values": {"filled_shells": {"Bi 6s": {"electrons_per_atom": 1.9, "centre_eV": -7.1, "lower_mark_eV": -10.3, "upper_mark_eV": -0.4}, "Bi 6p": {"electrons_per_atom": 1.1, "centre_eV": -5.06, "lower_mark_eV": -6.9, "upper_mark_eV": -1.8}, "Ta 5d": {"electrons_per_atom": 2.3, "centre_eV": -5.37, "lower_mark_eV": -8.7, "upper_mark_eV": -2.4}, "P 3p": {"electrons_per_atom": 1.1, "centre_eV": -5.75, "lower_mark_eV": -10.2, "upper_mark_eV": -2.3}, "O 2p": {"electrons_per_atom": 5.0, "centre_eV": -3.29, "lower_mark_eV": -7.7, "upper_mark_eV": -0.8}}, "shares_within_0.3_eV_of_the_valence_band_top_percent": {"O 2p": 85, "Bi 6s": 10, "P 3p": 1, "Ta 5d": 1, "the rest": 3}, "shares_within_0.3_eV_of_the_conduction_band_bottom_percent": {"Ta 5d": 70, "O 2p": 16, "P 3p": 7, "the rest": 7}, "shares_of_the_highest_filled_state_percent": {"O 2p": 87, "Bi 6s": 9, "P 3p": 1, "the rest": 3}, "shares_of_the_lowest_empty_state_percent": {"Ta 5d": 71, "O 2p": 13, "P 3p": 8, "the rest": 8}}, "structure": {"cell": {"a": 8.607, "b": 8.44, "c": 8.457, "beta": 91.13}, "sites": [["Bi", "2a", 0, 0, 0], ["Ta", "2d", 0.5, 0, 0.5], ["P", "4e", 0.1285, 0.0876, 0.6009], ["P", "4e", 0.4117, 0.6162, 0.6134], ["O", "2b", 0.5, 0, 0], ["O", "2c", 0, 0, 0.5], ["O", "4e", 0.1041, 0.2374, 0.0873], ["O", "4e", 0.1312, 0.0211, 0.7652], ["O", "4e", 0.2407, 0.605, 0.5915], ["O", "4e", 0.2797, 0.0373, 0.5165], ["O", "4e", 0.4689, 0.5714, 0.7801], ["O", "4e", 0.4759, 0.7195, 0.0752]], "relaxed_in": "r²SCAN", "starting_structure": "a calculated one from the Materials Project"}, "ground_state": {"method": "r²SCAN", "program": "our DFT code", "energy_above_hull_meV_per_atom": 23, "magnetic_order": "none"}, "notes_on_the_results": {"notes": ["What a shell has below the lowest energy that is counted, as in the 2s bands of N, O and F, is left out, so its count can be short. That limit may run through a band here, so the marks and centres of P 3p may depend on it.", "The remaining notes are on the crystal's structure and ground state.", "Without spin–orbit coupling, a wide gap in r²SCAN of an oxide of Bi is typically within about 10% of the measured edge of absorption."]}, "run_times": {"this_property": ["Our DFT code, r²SCAN single point with density of states (40 atoms, 3×3×3 k-mesh, 7×7×7 k-mesh for the density of states): 77 s on 16 vCPUs (AMD EPYC)."]}}